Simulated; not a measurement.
{"formula": "TiVO3", "space_group": "R3c", "property": "surface energy and band edges", "of": {"face": "(0 0 0 1)", "terminations": ["V, with 3 O at 0.95 Å beneath it as cut", "Ti, with 3 O at 0.91 Å beneath it as cut"]}, "method": {"name": "r²SCAN+U (U = 1.4 eV on Ti and 1 eV on V) on a slab, with HSE06 for the band edges that are marked so", "program": "dft"}, "notes": ["The cut breaks 13.4 Ti–O (2.12 Å) and 13.4 V–O (2.09 Å) bonds per nm², for the two new faces together.", "The slab's two sides differ, so its energy and stress are their means, and any pair of numbers is in the order of the terminations.", "With a U, the d or f electrons at a face may have several states, and no other was sought.", "The slab is bare and stoichiometric. A learned potential (PET-OMat) chose its cut and starting positions, from which r²SCAN+U relaxed it, with its middle held.", "The remaining notes are on the crystal's structure and ground state.", "In our tests on oxides, the gap in r²SCAN with a U missed measured ones by 0.5 eV on average, and was about as often too wide as too narrow.", "r²SCAN+U can choose the wrong magnetic order, or give one to a crystal that really has none."], "caution": "Some of these results are doubtful; see the notes after them.", "structure": {"cell": {"a": 5.079, "c": 13.973}, "sites": [["Ti", "6a", 0, 0, 0], ["V", "6a", 0, 0, 0.2003], ["O", "18b", 0.0122, 0.3689, 0.2685]], "relaxed_in": "r²SCAN+U (U = 1.4 eV on Ti and 1 eV on V)", "starting_structure": "a calculated one from the Materials Project", "slab": {"atoms": 50, "thickness_A": 23.3, "surface_cell": {"a": 5.08, "b": 5.08, "gamma": 120.0}}}, "values": {"mean_surface_energy_J_per_m2": null, "ionisation_energy_eV": null, "electron_affinity_eV": null}, "ground_state": {"method": "r²SCAN+U", "program": "dft", "energy_above_hull_meV_per_atom": 16, "magnetic_order": "antiferromagnetic"}, "notes_on_the_results": {"notes": ["The slab, or the cell that it's set against, may not have kept the crystal's state of spins and orbitals, since the slab has under a quarter of that cell's gap. So its figures are unreliable, and none is given as a value.", "The remaining notes are on the crystal's structure and ground state.", "The crystal lies 16 meV per atom above another structure of this formula, one from the Materials Project in space group R-3."], "on_the_method": {"known_error": "None applies, since it gives no value."}}, "run_times": {"this_property": ["The learned potential PET-OMat, first guess at the structure, which DFT may not use (10 atoms): 9 s on 4 vCPUs (AMD EPYC).", "The learned potential PET-OMat, screening and relaxations of candidate slabs, 3 runs (at most 96 atoms): from 64 s (1 face) to 4.8 min (13 faces) on 16 vCPUs, summing to 7.2 min.", "r²SCAN+U single point, 24 runs (spin-polarised): from 32 s (30 atoms, 16 k-points, cell with vacuum) to 27 min (100 atoms, 60 k-points, cell with vacuum) on 16 vCPUs (AMD EPYC), summing to 1.9 h.", "r²SCAN+U single point, 4 runs (spin-polarised): from 58 s (10 atoms, 288 k-points) to 71 s (10 atoms, 360 k-points) on 4 vCPUs (AMD EPYC), summing to 4.3 min.", "r²SCAN+U relaxation in a fixed cell, 11 runs (spin-polarised, cell with vacuum): from 32 s (30 atoms, 25 k-points, 6 steps) to 7.9 min (50 atoms, 56 k-points, 8 steps) on 16 vCPUs (AMD EPYC), summing to 36 min.", "r²SCAN+U single point with band energies, 2 runs (spin-polarised, cell with vacuum): 7.2 min (50 atoms, 110 k-points, bands at 38 k-points) and 10 min (100 atoms, 24 k-points, bands at 22 k-points) on 16 vCPUs (AMD EPYC).", "r²SCAN+U single point with band energies, 2 runs (10 atoms, bands at 1 k-point, spin-polarised): 10 s (4×4×4 k-mesh) and 20 s (6×6×6 k-mesh) on 4 vCPUs (AMD EPYC).", "HSE06 single point with band energies (10 atoms, 4×4×4 k-mesh, bands at 3 k-points, spin-polarised): 31 s on 16 vCPUs (AMD EPYC).", "PBEsol+U single point (10 atoms, 3×3×3 k-mesh, spin-polarised): 5 s on 4 vCPUs (AMD EPYC).", "HSE06 single point, 4 runs (spin-polarised): from 16 s (10 atoms, 4×4×4 k-mesh) to 3.8 min (30 atoms, 16 k-points, cell with vacuum) on 16 vCPUs (AMD EPYC), summing to 11 min.", "HSE06 single point (60 atoms, 6 k-points, spin-polarised, cell with vacuum): 2.7 h on 16 vCPUs (AMD EPYC).", "Together these used 92 vCPU-hours.", "These runs were for 4 cuts of its faces together."]}}